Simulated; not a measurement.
{"material": "amorphous Ge₂₃Se₇₇", "nominal_atomic_percent": {"Ge": 23.0, "Se": 77.0}, "how_its_cells_were_made": "A learned potential (a NEP) cooled 6 melts of about 100 atoms (starting temperature 1200 K) at 0.7 K/ps, under 0.3 GPa, and another, PET-MAD, annealed them. VASP, in r²SCAN+rVV10 without spin, then relaxed each glass's atoms and volume at 0 K. The melts were cooled under a load, which was chosen to bring six trial glasses near their measured densities. So fast a quench leaves more disorder than a real glass has, and the composition may really crystallise or unmix.", "cell": "Number 4 of 6. One cell's values scatter about the glass's.", "atoms_in_the_cell": {"Ge": 23, "Se": 77}, "structure": {"method": "A learned potential's quench, last relaxed in r²SCAN+rVV10 by our DFT code.", "cubic_cell_side_angstrom": 14.42, "positions_angstrom": {"Ge": [[13.47, 11.01, 14.1], [12.83, 13.99, 13.37], [10.34, 1.32, 7.36], [3.5, 4.99, 2.11], [6.48, 13.43, 13.6], [4.12, 13.79, 7.18], [8.87, 7.36, 4.85], [13.18, 4.57, 1.23], [9.44, 14.0, 0.7], [8.91, 10.84, 6.09], [4.36, 13.86, 10.81], [2.01, 0.08, 8.27], [9.24, 14.16, 4.3], [5.94, 6.63, 2.98], [0.55, 7.03, 7.28], [7.76, 4.79, 9.6], [13.44, 9.96, 3.07], [1.31, 2.29, 2.26], [6.37, 6.54, 12.39], [1.13, 11.69, 4.41], [12.34, 5.89, 12.47], [14.14, 4.89, 9.38], [12.42, 0.49, 10.07]], "Se": [[1.68, 4.29, 3.51], [10.17, 6.65, 6.73], [14.4, 13.7, 7.3], [12.06, 4.54, 10.52], [4.67, 1.51, 11.96], [4.21, 11.65, 6.02], [11.22, 4.87, 14.32], [5.13, 12.08, 12.22], [7.2, 2.77, 8.46], [4.2, 6.99, 13.3], [4.1, 12.05, 1.67], [10.18, 0.4, 10.82], [12.37, 2.1, 8.32], [14.16, 2.56, 0.52], [7.85, 12.99, 5.84], [0.45, 9.3, 13.31], [0.15, 6.45, 0.76], [10.75, 9.63, 8.86], [14.0, 4.87, 7.0], [12.73, 4.48, 3.58], [6.04, 9.57, 0.85], [0.28, 0.7, 3.7], [4.72, 4.33, 5.72], [7.93, 1.42, 1.16], [11.24, 0.48, 5.33], [9.62, 10.85, 10.46], [3.35, 1.89, 1.07], [2.11, 10.64, 6.33], [11.48, 8.12, 12.1], [2.32, 2.47, 8.21], [2.09, 13.42, 10.39], [7.33, 4.61, 13.36], [3.47, 8.64, 11.71], [5.74, 13.91, 8.91], [7.98, 1.62, 3.54], [7.4, 7.78, 1.46], [5.43, 10.61, 2.92], [13.32, 12.85, 9.19], [3.15, 3.97, 14.39], [2.18, 13.86, 4.37], [11.99, 9.9, 1.21], [13.58, 8.83, 6.52], [1.32, 10.23, 2.52], [6.93, 0.99, 12.33], [9.59, 6.23, 2.85], [11.13, 0.96, 14.29], [8.48, 6.74, 8.39], [9.39, 14.05, 8.74], [3.7, 7.29, 2.56], [7.41, 9.7, 7.54], [5.24, 0.71, 5.56], [12.04, 11.95, 12.43], [11.04, 11.14, 7.1], [8.71, 2.96, 6.69], [1.32, 3.28, 10.2], [3.58, 2.33, 5.16], [10.41, 4.12, 3.51], [3.72, 5.42, 7.53], [8.6, 12.39, 13.6], [5.74, 4.28, 2.56], [0.27, 5.85, 12.92], [9.91, 12.7, 2.6], [8.98, 4.47, 11.68], [13.8, 1.16, 11.88], [5.64, 13.83, 1.39], [2.59, 10.37, 12.95], [7.78, 8.47, 12.06], [5.74, 5.87, 10.19], [9.04, 9.63, 4.06], [0.51, 7.13, 9.67], [2.75, 7.29, 6.46], [12.96, 8.01, 4.4], [13.19, 11.91, 4.4], [6.54, 7.01, 5.26], [7.44, 11.13, 9.35], [9.62, 8.26, 13.51], [14.41, 13.04, 0.48]]}}, "density": {"method": "The volume that VASP's r²SCAN+rVV10 gave after the learned potential's quench.", "known_error": "It was about 4% under the measured density in 32 chalcogenide glasses and films.", "g_per_cm3": 4.29}, "thermal_conductivity": {"method": "Calculated by the harmonic theory of Allen and Feldman, in r²SCAN+rVV10 without spin, by our plane-wave PAW DFT code. That relaxed the cell's atoms again at its volume, to 0.003 eV/Å, and found its force constants by perturbation theory, at 300 eV and Γ. They were interpolated to 4×4×4 wavevectors, with the long-ranged forces of the Born charges. A mode's diffusivity sums its couplings to the others by the heat flux, and we gave that sum's delta function a Gaussian's standard deviation of 0.38 meV, which is four spacings of the lower half of the modes. The modes have Bose–Einstein statistics, and the structure is frozen at every temperature. Anharmonicity, the long free paths of sound waves, any electrons' heat and a film's interfaces are left out.", "known_error": "It usually reads low, and it failed its check on changes. For about 35 chalcogenide glasses and films at room temperature, it gave a median of about 0.75 of the measured value, and 0.6 to 1.15 for eight in ten. Most bulk selenides read about 0.7, as did Ge₂Sb₂Te₅, the best-measured film, while one laboratory's films and two Te-rich glasses mostly read high. It followed the changes among bulk Ge–Ga–Se glasses, but among like tellurides it did worse than assuming none. Other temperatures are unchecked, and many such glasses soften or crystallise below 600 K.", "cautions": ["Some of these results are doubtful; see the notes after them."], "at_300_k_w_per_m_k": 0.15, "along_x_y_and_z_at_300_k_w_per_m_k": [0.138, 0.147, 0.167], "by_temperature_w_per_m_k": {"100 K": 0.135, "150 K": 0.143, "200 K": 0.147, "250 K": 0.149, "300 K": 0.15, "400 K": 0.152, "500 K": 0.152, "600 K": 0.153}, "notes_on_the_results": {"cautions": ["In this cell, some interpolated modes away from Γ are imaginary, and are left out."]}}, "dielectric_response": {"method": "Perturbation theory in r²SCAN+rVV10 by our DFT code, on one shifted k-point, with the ions' part from the harmonic modes at Γ. One soft mode can dominate that part in a cell.", "known_error": "These weren't checked against measurements, and defect levels in a quenched cell's gap can inflate them. In 99 chalcogenide cells the electronic constant was a median 6% above that of a method in VASP, and the static one 9%.", "electronic_dielectric_constant": 6.82, "static_dielectric_constant": 8.6, "mean_born_charges_e": {"Ge": 2.37, "Se": -0.71}}, "run_times": ["r²SCAN+rVV10 relaxation, perturbation theory with a field and Allen–Feldman sums in our DFT code (100 atoms): 1,230 s on 16 vCPUs (AMD EPYC)."]}